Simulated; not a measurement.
{"series": "Ni(Cp)* → Ni* + (Cp)* (Cp is cyclopentadienyl, C5H5), on the clean faces of conductors", "what_changes": "the face", "about": "These values are gathered from the members' own records, and the series may have further members that aren't given here. A pair of members is compared in the methods that have both. The methods disagree on it if two put it in opposite orders, each by more than any stated margin, and it's otherwise too close to tell if one is within that margin. Signs are counted likewise. A percentage is null where the mean size is within the margin. Agreement between methods doesn't show that they're right.", "quantities": [{"quantity": "the reaction's energy, in eV", "methods_and_checks": ["Plane-wave PAW DFT. rev-vdW-DF2 made the structures and vibrations, from starts that learned potentials proposed, and r²SCAN+rVV10, optB88-vdW and RPBE are single points on those structures. optB88-vdW is close kin to rev-vdW-DF2, so their agreement shows little, and RPBE has no dispersion, so it binds large fragments too weakly. A star marks what is adsorbed. Each fragment is alone in its cell on a clean face, where a film that grows is crowded and rough. Energies are electronic, with no zero-point energy unless they say so. Against 9 binding energies of H, O and small molecules on Ru, Rh and Ir, derived from measurements, the mean absolute error was 0.33 eV (29% of the mean size) in rev-vdW-DF2, 0.49 (43%) in r²SCAN+rVV10, 0.33 (29%) in optB88-vdW and 0.29 (25%) in RPBE. In rev-vdW-DF2, all of them were too strong. RPBE's error is mostly that of NH₃ and two alkanes, which it binds too weakly or not at all. In rev-vdW-DF2, 7 differences between them of over 0.2 eV (0.61 on average) were 25% off, and 100% had the right sign. So rev-vdW-DF2 missed our pass mark (0.2 eV and 25%, with differences under 50% off and 85% right in sign). Trends between faces are barely tested. No measured case had a halogen, a precursor or a large ligand, or was on Mo or a compound. In all 26 whole reactions that were checked against tabulated enthalpies (of metal halides, carbonyls and RuO₄), all four methods put the way from the gaseous precursor to the film too far uphill, by a mean 1.6 to 1.9 eV a molecule (47% to 57% of the mean size). Their spread doesn't show this error, and how it's shared among the steps is unknown."], "members": [{"member": "Ni(111)", "rev-vdW-DF2": 0.13, "r²SCAN+rVV10": 0.18, "optB88-vdW": 0.22, "RPBE": 0.79}, {"member": "NiAl(100)", "rev-vdW-DF2": -0.01, "r²SCAN+rVV10": 0.29, "optB88-vdW": -0.15, "RPBE": 0.19}, {"member": "NiAl(110)", "rev-vdW-DF2": 1.39, "r²SCAN+rVV10": 1.48, "optB88-vdW": 1.47, "RPBE": 1.8}, {"member": "NiSi(010)", "rev-vdW-DF2": -0.24, "r²SCAN+rVV10": -0.34, "optB88-vdW": -0.26, "RPBE": -0.2}, {"member": "NiSi(111)", "rev-vdW-DF2": -0.29, "r²SCAN+rVV10": -0.38, "optB88-vdW": -0.23, "RPBE": -0.02}, {"member": "NiSi₂(111)", "rev-vdW-DF2": 0.28, "r²SCAN+rVV10": 0.31, "optB88-vdW": 0.23, "RPBE": 0.17}, {"member": "Ni₂Al₃(10-11)", "rev-vdW-DF2": 0.71, "r²SCAN+rVV10": 1.11, "optB88-vdW": 0.59, "RPBE": 0.89}, {"member": "δ-Ni₂Si(100)", "rev-vdW-DF2": 0.34, "r²SCAN+rVV10": 0.47, "optB88-vdW": 0.32, "RPBE": 0.31}], "agreement": {"margin": 0.05, "all methods but RPBE": {"on_each_member's_sign": {"agree": 7, "disagree": 1}, "on_each_pair's_order": {"agree": 24, "disagree": 1, "too_close_to_tell": 3}}, "all methods": {"on_each_member's_sign": {"agree": 6, "disagree": 1, "too_close_to_tell": 1}, "on_each_pair's_order": {"agree": 23, "disagree": 3, "too_close_to_tell": 2}}, "r²SCAN+rVV10 against rev-vdW-DF2": {"on_each_member's_sign": {"agree": 7, "disagree": 0, "too_close_to_tell": 1}, "on_each_pair's_order": {"agree": 25, "disagree": 1, "too_close_to_tell": 2}, "mean_difference": 0.101, "mean_absolute_difference_as_percent_of_the_mean_size": 35.1, "mean_absolute_difference_in_changes_between_members_as_percent_of_their_mean_size": 32.7}, "optB88-vdW against rev-vdW-DF2": {"on_each_member's_sign": {"agree": 7, "disagree": 0, "too_close_to_tell": 1}, "on_each_pair's_order": {"agree": 26, "disagree": 0, "too_close_to_tell": 2}, "mean_difference": -0.015, "mean_absolute_difference_as_percent_of_the_mean_size": 17.1, "mean_absolute_difference_in_changes_between_members_as_percent_of_their_mean_size": 16.6}, "RPBE against rev-vdW-DF2": {"on_each_member's_sign": {"agree": 6, "disagree": 0, "too_close_to_tell": 2}, "on_each_pair's_order": {"agree": 24, "disagree": 2, "too_close_to_tell": 2}, "mean_difference": 0.203, "mean_absolute_difference_as_percent_of_the_mean_size": 56.0, "mean_absolute_difference_in_changes_between_members_as_percent_of_their_mean_size": 46.9}}}, {"quantity": "the barrier, as the rise from the reactants to the highest of them, the top and the products, in eV", "methods_and_checks": ["Plane-wave PAW DFT. rev-vdW-DF2 made the structures and vibrations, from starts that learned potentials proposed, and r²SCAN+rVV10, optB88-vdW and RPBE are single points on those structures. optB88-vdW is close kin to rev-vdW-DF2, so their agreement shows little, and RPBE has no dispersion, so it binds large fragments too weakly. A star marks what is adsorbed. Each fragment is alone in its cell on a clean face, where a film that grows is crowded and rough. Energies are electronic, with no zero-point energy unless they say so. Against 15 barriers of small molecules on Ru, Rh, Ir and NiAl, derived from measurements (three are those of functionals that match molecular beams, one of them RPBE), the mean absolute error was 0.41 eV (46% of the mean size) in rev-vdW-DF2, 0.50 (55%) in r²SCAN+rVV10, 0.35 (39%) in optB88-vdW and 0.16 (18%) in RPBE. On average rev-vdW-DF2 put the 7 from the gas 0.56 eV (77%) too low, the 5 splittings on the surface 0.29 eV (31%) too low and the 3 recombinations 0.28 eV (22%) too high. In rev-vdW-DF2, 29 differences between them of over 0.2 eV (0.87 on average) were 58% off, and 86% had the right sign. So rev-vdW-DF2 missed our pass mark (0.2 eV and 25%, with differences under 50% off and 85% right in sign). RPBE met it. Trends between faces are barely tested. No measured case had a halogen, a precursor or a large ligand, or was on Mo or a silicide. In all 26 whole reactions that were checked against tabulated enthalpies (of metal halides, carbonyls and RuO₄), all four methods put the way from the gaseous precursor to the film too far uphill, by a mean 1.6 to 1.9 eV a molecule (47% to 57% of the mean size). Their spread doesn't show this error, and how it's shared among the steps is unknown."], "members": [{"member": "Ni(111)", "rev-vdW-DF2": 0.41, "r²SCAN+rVV10": 0.49, "optB88-vdW": 0.5, "RPBE": 1.14}, {"member": "NiAl(100)", "note": "The saddle's mode hardly changes the reacting Ni–C distance, so it's mainly another motion, such as a turn, a slide or an approach to the slab. ", "rev-vdW-DF2": 1.02, "r²SCAN+rVV10": 1.28, "optB88-vdW": 0.91, "RPBE": 1.13}, {"member": "NiAl(110)", "rev-vdW-DF2": 1.74, "r²SCAN+rVV10": 1.93, "optB88-vdW": 1.74, "RPBE": 2.07}, {"member": "NiSi(010)", "rev-vdW-DF2": 0.73, "r²SCAN+rVV10": 0.82, "optB88-vdW": 0.71, "RPBE": 0.81}, {"member": "NiSi(111)", "rev-vdW-DF2": 1.06, "r²SCAN+rVV10": 1.1, "optB88-vdW": 1.04, "RPBE": 1.24}, {"member": "NiSi₂(111)", "rev-vdW-DF2": 0.51, "r²SCAN+rVV10": 0.62, "optB88-vdW": 0.49, "RPBE": 0.51}, {"member": "Ni₂Al₃(10-11)", "rev-vdW-DF2": 1.43, "r²SCAN+rVV10": 1.73, "optB88-vdW": 1.36, "RPBE": 1.75}, {"member": "δ-Ni₂Si(100)", "note": "On a rigid slab the saddle has no imaginary mode, so its lowest one is left out of the rates.", "rev-vdW-DF2": 0.6, "r²SCAN+rVV10": 0.65, "optB88-vdW": 0.58, "RPBE": 0.54}], "agreement": {"margin": 0.05, "all methods but RPBE": {"on_each_member's_sign": {"agree": 8, "disagree": 0}, "on_each_pair's_order": {"agree": 25, "disagree": 1, "too_close_to_tell": 2}}, "all methods": {"on_each_member's_sign": {"agree": 8, "disagree": 0}, "on_each_pair's_order": {"agree": 22, "disagree": 4, "too_close_to_tell": 2}}, "r²SCAN+rVV10 against rev-vdW-DF2": {"on_each_member's_sign": {"agree": 8, "disagree": 0}, "on_each_pair's_order": {"agree": 26, "disagree": 0, "too_close_to_tell": 2}, "mean_difference": 0.14, "mean_absolute_difference_as_percent_of_the_mean_size": 14.9, "mean_absolute_difference_in_changes_between_members_as_percent_of_their_mean_size": 20.7}, "optB88-vdW against rev-vdW-DF2": {"on_each_member's_sign": {"agree": 8, "disagree": 0}, "on_each_pair's_order": {"agree": 26, "disagree": 0, "too_close_to_tell": 2}, "mean_difference": -0.0212, "mean_absolute_difference_as_percent_of_the_mean_size": 4.7, "mean_absolute_difference_in_changes_between_members_as_percent_of_their_mean_size": 11.2}, "RPBE against rev-vdW-DF2": {"on_each_member's_sign": {"agree": 8, "disagree": 0}, "on_each_pair's_order": {"agree": 22, "disagree": 3, "too_close_to_tell": 3}, "mean_difference": 0.211, "mean_absolute_difference_as_percent_of_the_mean_size": 24.1, "mean_absolute_difference_in_changes_between_members_as_percent_of_their_mean_size": 51.2}}}]}